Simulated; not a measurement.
{"formula": "Sr6MnN5", "space_group": "P6_3/mcm", "property": "relaxed structure and formation energy", "method": {"name": "r²SCAN", "program": "dft", "known_error": "On compounds other than oxides and halides in our tests, it missed measured formation enthalpies by 0.06 eV per atom and volumes by 1.6% on average. Its competing phases and elements may have used any of our builds. Put on one zero, their energies agreed within 0.13 meV per atom in nine of ten, but about one magnetic run in fifty ended in another state."}, "notes": ["A learned potential took the relaxation's first steps, and DFT finished it. No distortion of lower symmetry was looked for, except any that an order of spins or orbitals brings, so the crystal may be unstable against one.", "The hull is built from a list of measured and predicted phases of these elements, in the same method. Most of those were relaxed by a learned potential and then loosely by DFT, which in a few left the potential's cell as it was.", "In our tests the cohesive energies of 22 transition metals missed by 0.4 eV per atom on average, and a compound carries its elements' errors in proportion.", "A label such as N1 counts that element's sites, in the structure's order.", "The formation energy is relative to fcc Sr (ferromagnetic in r²SCAN, unlike the real metal; the moments lower that metal by about 8 meV per Sr atom), antiferromagnetic δ-Mn (lower in r²SCAN than its usual form) and N₂ molecules.", "Our list of phases has no other structure of this formula, so none was compared.", "Its gap is called direct or indirect in the zone of the magnetic cell, which is twice as large as the crystal's primitive cell and folds its bands.", "r²SCAN can choose the wrong magnetic order, or give one to a crystal that really has none."], "caution": "Some of these results are doubtful; see the notes after them.", "structure": {"cell": {"a": 6.593, "c": 13.14}, "sites": [["Sr", "12k", 0.3943, 0, 0.1202], ["Mn", "2a", 0, 0, 0.25], ["N", "4d", "1/3", "2/3", 0], ["N", "6g", 0.7293, 0, 0.25]], "relaxed_in": "r²SCAN", "before_relaxation": {"source": "a guess, made by putting other elements into another crystal's structure, and relaxing or resizing it with learned potentials", "space_group": "P6_3/mcm", "cell": {"a": 6.591, "c": 13.117}, "sites": [["Sr", "12k", 0.3935, 0, 0.1207], ["Mn", "2a", 0, 0, 0.25], ["N", "4d", "1/3", "2/3", 0], ["N", "6g", 0.7309, 0, 0.25]]}}, "values": {"formation_energy_eV_per_atom": -0.803, "energy_above_hull_meV_per_atom": 11, "cohesive_energy_eV_per_atom": 3.97, "band_gap_eV": 1.15, "gap_is_direct": true, "least_direct_gap_eV": 1.15, "density_g_per_cm3": 4.37, "volume_Å3_per_atom": 20.61, "magnetic_order": "antiferromagnetic", "kind_of_order_is_decided_in_this_method": true, "net_moment_μB_per_formula_unit": 0.0, "dimensions_of_bonding": 3, "is_polar": false, "nearest_neighbours_Å": {"Mn–N": 1.78, "Sr–N": 2.57}, "neighbours": {"Sr": "5 N (2 at 2.57, 1 at 2.79 and 2 at 2.87 Å) [distorted SrN₅ square pyramid]", "Mn": "3 N at 1.78 Å [MnN₃ trigonal plane]", "N1": "6 Sr at 2.57 Å", "N2": "1 Mn at 1.78 Å and 6 Sr (2 at 2.79 and 4 at 2.87 Å)"}, "shortest_distances_of_other_pairs_Å": {"Sr–Mn": 3.11, "Sr–Sr": 3.41}, "lowest_mixture_of_other_formulas": [{"formula": "Sr5MnN5", "space_group": "C2/m", "share_of_atoms": 0.458, "formation_energy_eV_per_atom": -0.842, "structure_is_by_analogy": true}, {"formula": "Sr3MnN3", "space_group": "P6_3/m", "share_of_atoms": 0.292, "formation_energy_eV_per_atom": -0.883, "structure_is_from": "the Materials Project"}, {"formula": "Sr2N", "space_group": "R-3m", "share_of_atoms": 0.25, "formation_energy_eV_per_atom": -0.683, "structure_is_from": "the Materials Project"}], "energy_above_that_mixture_meV_per_atom": 11}, "notes_on_the_results": {"notes": ["Through its 5 N, Sr shares a face with 1 Sr, edges with 5 Sr and 1 Mn, and corners with 12 Sr (Sr–N–Sr 104 to 164°) and 1 Mn. Through its 3 N, Mn shares edges with 6 Sr, and corners with 6 Sr.", "The relaxed crystal is itself among the listed phases, one built by analogy with a form of Ca₆MnN₅.", "Without a U, the gap in r²SCAN of a compound with moments on an open d shell can be several times too narrow."]}, "run_times": {"relaxation_and_ground_state": ["The learned potential PET-OMat, first guess at the structure, which DFT may not use (24 atoms): 11 s on 4 vCPUs (AMD EPYC).", "r²SCAN single point, 4 runs (24 atoms, 32 k-points): from 10 s (light settings) to 34 s (spin-polarised) on 4 vCPUs (AMD EPYC), summing to 92 s.", "r²SCAN single point, 6 runs (spin-polarised): from 12 s (48 atoms, 16 k-points, light settings) to 38 s (48 atoms, 54 k-points) on 16 vCPUs (AMD EPYC), summing to 2.1 min.", "r²SCAN relaxation (24 atoms, 32 k-points, spin-polarised, 5 steps): 17 s on 16 vCPUs (AMD EPYC).", "r²SCAN single point with band energies, 3 runs (48 atoms, 54 k-points, spin-polarised): from 65 s (bands at 22 k-points) to 1.7 min (bands at 40 k-points) on 16 vCPUs (AMD EPYC), summing to 4.0 min.", "Together these used 1.8 vCPU-hours."]}}